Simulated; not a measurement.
{"material": "amorphous SiO₂/largely crystalline HfO₂ with an oxide layer of 50% Ca and 50% La, at 3.6×10¹⁴ cations/cm²", "family": "thinner and thicker dipole layers between amorphous silica and largely crystalline hafnia", "design": {"dopant": "Ca", "codopant": "La", "share": 50, "cations": 4}, "added_cations_1e14_per_cm2": {"Ca": 1.81, "La": 1.81}, "method": "Learned potentials made this structure. NEP89 quenched the two films, and PET-MAD relaxed them, and then, with every mass set to 25 u, melted the middle of the stack at 5000 K, held it at 3200 K for 4.5 ps, cooled it to 1400 K in 9 ps and then to 100 K, and relaxed it. r²SCAN at 500 eV (PAW, Γ point, dipole correction) then relaxed it for up to 12 steps, towards 0.12 eV/Å. Atoms tagged 0 stayed where the potentials put them, and those tagged 2 moved as one body. The undoped stacks' and crystalline oxides' values were calculated beforehand in the DFT code, with the same PAW files. A threshold shift is the vacuum step of a blank, which is the same stack with a layer of HfO₂, less this stack's. The blank's layer has as many cations as this one. What HSE06 adds to the blank is taken from a blank with eight. No cell was tested for whether bonds still join the silica to the hafnia.", "check_against_measurements": "At this dose the method failed its check. With La, Al and Y, mean shifts from the blank were 0.165 V off, where predicting no shift gives 0.166, though the three came out in the measured order. From the stack with no layer, which wasn't the check's zero, they were 0.05 V off. The measured values were interpolated or scaled from other doses, and the other elements and quantities are unchecked at this one. No measured shift was compared for Ca. Measured with La alone, in other stacks: −55 mV for each 10¹⁴/cm² (Suarez-Segovia et al., IEEE Electron Device Letters), and −0.35 V from a cap of unknown dose (Sato et al., VLSI Symposium 2008).", "limits": "There is no silicon channel, gate metal or fixed charge, and the layer was put at the interface by hand. The potentials have no explicit long-range electrostatics. PET-MAD's energies favour large dipoles more than r²SCAN's do, so it probably exaggerates differences between layers. The slab's free faces can set its gap. The melt's height is fixed by an assumed volume for each oxide, which the added thickness mostly repeats.", "note": "This is one small glass. Its step scatters from glass to glass by 0.6 to 1.2 V, depending on the layer, so only the mean of many is a prediction. A state's shares are as the DFT code divides it among the atoms, and another division would give other shares.", "zero_of_the_shifts": "The blank only adds HfO₂ to HfO₂, which should shift nothing, yet its vacuum step lies 0.21 ± 0.05 V from that of the stack with no layer, for an unknown cause. So the zero of these shifts is unsure by about that much, and those from the blank were mostly more negative than the measured ones.", "threshold_shift_of_all_cells_V": {"mean": -0.35, "standard_error": 0.078, "cells": 127, "mean_from_the_stack_with_no_layer": -0.136}, "r2SCAN": {"vacuum_step_hafnia_less_silica_eV": -2.063, "slab_gap_eV": 3.933, "highest_filled_state_shares": {"O": 0.95, "Si": 0.02, "Hf": 0.03, "Ca": 0.0, "La": 0.0}, "lowest_empty_state_shares": {"O": 0.41, "Si": 0.0, "Hf": 0.58, "Ca": 0.0, "La": 0.01}, "threshold_shift_V": 0.143, "largest_force_left_eV_per_angstrom": 0.242, "dopants": {"Ca": {"effective_coordination_number": 4.43, "oxygen_bond_angstrom": 2.362, "share_of_its_oxygens_on_Si": 0.22, "share_of_its_oxygens_on_Hf": 0.89}, "La": {"effective_coordination_number": 5.79, "oxygen_bond_angstrom": 2.448, "share_of_its_oxygens_on_Si": 0.33, "share_of_its_oxygens_on_Hf": 0.92}}, "Si_O_Si_bridges": 41, "oxygens_on_one_Si": 14, "O_O_bonds": 0}, "structure_from_the_learned_potentials": {"cell_angstrom": [10.5, 10.5, 28.0], "elements": "O O O O O O O O Si O Si O O O Si O Si O O Si O Si O O Si Si Si O O O Si O O O Si O Si O O O Si O O O O O O O O Si Si Si Si O Si O O O O Si O O Si O Si O Si O O O Si Si Hf O O Hf Hf O O O O Hf O O O O O Hf O Hf O O O O Hf O O Hf O Hf O Hf O O O O O O Hf O O O O Hf Hf Hf O Hf O O Hf O O O Hf O Hf O O O Hf Hf O O Hf O Hf O O O Hf O Hf O O Ca O Ca O La O O La", "tags": "001010101101101100101000000111100101010101101000101000101111001110101011212122221212212111121121211212122211222212112122112122122122112111121211111111111", "positions_angstrom": [[5.346, 7.885, 5.633], [6.791, 5.822, 6.033], [0.489, 9.493, 10.658], [0.037, 2.566, 6.849], [6.97, 4.175, 19.027], [3.437, 4.273, 8.268], [6.641, 7.743, 9.63], [1.665, 0.792, 5.88], [4.999, 9.679, 11.192], [6.741, 1.983, 10.304], [1.586, 2.216, 6.643], [7.578, 5.403, 10.204], [1.69, 8.242, 14.283], [2.336, 8.826, 7.379], [7.385, 0.579, 9.727], [1.919, 3.534, 10.194], [7.77, 0.373, 6.481], [4.191, 5.452, 6.009], [10.443, 3.316, 16.425], [1.474, 7.513, 7.855], [5.134, 3.327, 11.966], [8.383, 5.905, 6.303], [7.542, 0.557, 8.077], [5.347, 9.317, 7.829], [9.937, 8.491, 6.093], [5.214, 8.133, 8.944], [2.143, 9.734, 6.018], [8.705, 5.923, 13.974], [5.04, 8.868, 12.526], [4.201, 8.701, 10.073], [10.246, 0.378, 11.104], [5.153, 6.782, 8.028], [8.458, 3.424, 8.168], [7.638, 7.33, 12.039], [2.932, 2.97, 9.083], [4.58, 0.74, 11.559], [5.375, 6.476, 6.431], [9.258, 0.409, 18.133], [8.534, 5.994, 7.928], [0.424, 7.171, 12.045], [9.028, 3.075, 6.67], [7.301, 3.132, 13.488], [9.93, 4.418, 9.851], [8.937, 9.77, 6.182], [9.264, 7.542, 10.065], [9.098, 7.178, 5.556], [3.725, 9.862, 5.577], [1.899, 6.135, 7.076], [8.706, 0.217, 10.597], [8.52, 4.809, 9.038], [0.166, 7.77, 17.835], [2.922, 4.879, 6.837], [5.168, 9.394, 6.2], [10.449, 7.977, 7.547], [0.304, 0.241, 17.594], [0.84, 8.941, 5.314], [6.324, 10.02, 10.295], [0.148, 1.768, 10.37], [8.34, 0.941, 14.73], [0.374, 3.369, 10.683], [6.382, 10.398, 5.767], [2.355, 1.893, 8.029], [0.28, 7.86, 10.577], [4.278, 2.378, 9.662], [5.915, 3.942, 13.238], [8.192, 1.866, 5.973], [5.222, 2.088, 10.904], [2.261, 3.598, 6.045], [1.393, 7.32, 9.479], [8.988, 4.465, 5.818], [7.779, 7.033, 10.467], [7.312, 6.608, 13.445], [3.893, 2.365, 22.261], [2.84, 0.147, 14.622], [2.604, 4.118, 22.631], [3.061, 5.84, 18.622], [1.227, 4.117, 21.161], [0.105, 9.367, 20.865], [7.885, 5.86, 20.671], [7.88, 9.362, 20.67], [1.027, 1.25, 18.658], [3.89, 9.365, 22.262], [6.308, 0.154, 18.999], [5.358, 5.866, 20.863], [5.044, 7.615, 22.682], [9.385, 5.175, 18.03], [2.631, 9.365, 20.679], [5.893, 3.928, 17.377], [0.784, 5.175, 14.728], [0.088, 7.001, 13.998], [7.627, 3.14, 16.525], [7.849, 7.614, 22.623], [0.035, 7.079, 16.377], [2.781, 2.378, 16.473], [1.227, 7.618, 21.163], [1.446, 4.108, 18.894], [2.599, 0.615, 22.633], [4.57, 9.384, 18.698], [2.616, 5.416, 16.718], [3.895, 5.865, 22.259], [9.189, 7.81, 18.545], [6.478, 4.117, 21.156], [3.592, 0.613, 18.336], [10.29, 7.618, 22.686], [5.046, 4.116, 22.684], [2.601, 7.618, 22.635], [5.1, 3.549, 14.617], [5.75, 0.201, 14.88], [9.138, 9.365, 22.254], [2.635, 5.869, 20.678], [0.108, 2.368, 20.865], [5.354, 9.368, 20.866], [4.17, 4.049, 18.535], [9.14, 2.366, 22.255], [6.708, 1.962, 15.124], [4.016, 0.654, 16.156], [5.041, 0.617, 22.686], [0.594, 5.112, 16.846], [7.848, 0.618, 22.619], [10.288, 0.616, 22.683], [0.905, 10.079, 14.304], [1.206, 6.891, 18.718], [7.851, 4.119, 22.632], [6.437, 5.78, 17.041], [6.471, 0.617, 21.154], [7.882, 2.374, 20.671], [7.86, 9.484, 18.521], [0.11, 5.868, 20.87], [10.292, 4.115, 22.685], [7.6, 9.185, 16.638], [1.225, 0.617, 21.161], [9.14, 5.864, 22.257], [4.452, 9.274, 16.745], [0.098, 0.527, 12.707], [6.474, 7.617, 21.153], [6.608, 7.837, 19.05], [7.689, 9.495, 14.78], [3.944, 7.524, 18.856], [9.572, 8.816, 14.31], [2.633, 2.363, 20.679], [7.727, 6.147, 18.497], [5.355, 2.368, 20.866], [2.724, 2.486, 18.427], [0.237, 3.624, 12.263], [5.399, 2.021, 16.75], [2.875, 4.007, 14.929], [0.426, 0.483, 16.022], [4.168, 8.556, 14.399], [0.82, 9.238, 17.86], [9.141, 2.866, 18.373], [6.72, 7.751, 14.415], [6.11, 5.527, 13.172], [9.621, 3.371, 14.142]]}, "structure_after_r2SCAN": {"cell_angstrom": [10.5, 10.5, 28.0], "elements": "O O O O O O O O Si O Si O O O Si O Si O O Si O Si O O Si Si Si O O O Si O O O Si O Si O O O Si O O O O O O O O Si Si Si Si O Si O O O O Si O O Si O Si O Si O O O Si Si Hf O O Hf Hf O O O O Hf O O O O O Hf O Hf O O O O Hf O O Hf O Hf O Hf O O O O O O Hf O O O O Hf Hf Hf O Hf O O Hf O O O Hf O Hf O O O Hf Hf O O Hf O Hf O O O Hf O Hf O O Ca O Ca O La O O La", "tags": "001010101101101100101000000111100101010101101000101000101111001110101011212122221212212111121121211212122211222212112122112122122122112111121211111111111", "positions_angstrom": [[5.346, 7.885, 5.633], [6.791, 5.822, 6.033], [0.461, 9.484, 10.64], [0.037, 2.566, 6.849], [6.548, 4.084, 18.65], [3.437, 4.273, 8.268], [6.642, 7.738, 9.616], [1.665, 0.792, 5.88], [5.18, 9.669, 11.217], [6.683, 2.014, 10.327], [1.586, 2.216, 6.643], [7.585, 5.393, 10.207], [1.406, 8.107, 14.17], [2.336, 8.826, 7.379], [7.387, 0.659, 9.694], [1.961, 3.566, 10.213], [7.77, 0.373, 6.481], [4.191, 5.452, 6.009], [10.11, 3.164, 16.176], [1.474, 7.513, 7.855], [4.804, 3.264, 11.895], [8.383, 5.905, 6.303], [7.542, 0.557, 8.077], [5.347, 9.317, 7.829], [9.937, 8.491, 6.093], [5.214, 8.133, 8.944], [2.143, 9.734, 6.018], [8.497, 5.615, 13.78], [5.517, 8.991, 12.613], [4.302, 8.654, 10.208], [10.25, 0.41, 11.002], [5.153, 6.782, 8.028], [8.458, 3.424, 8.168], [7.612, 7.285, 12.036], [2.932, 2.97, 9.083], [4.588, 0.663, 11.558], [5.375, 6.476, 6.431], [8.909, 0.277, 17.885], [8.534, 5.994, 7.928], [0.348, 7.067, 11.92], [9.028, 3.075, 6.67], [6.971, 3.03, 13.296], [9.942, 4.411, 9.839], [8.937, 9.77, 6.182], [9.22, 7.583, 10.009], [9.098, 7.178, 5.556], [3.725, 9.862, 5.577], [1.899, 6.135, 7.076], [8.714, 0.321, 10.527], [8.52, 4.809, 9.038], [-0.226, 7.642, 17.506], [2.922, 4.879, 6.837], [5.168, 9.394, 6.2], [10.449, 7.977, 7.547], [-0.052, 0.113, 17.36], [0.84, 8.941, 5.314], [6.39, 10.036, 10.23], [0.233, 1.756, 10.238], [7.978, 0.756, 14.299], [0.404, 3.349, 10.64], [6.382, 10.398, 5.767], [2.355, 1.893, 8.029], [0.242, 7.852, 10.517], [4.246, 2.246, 9.583], [5.629, 3.913, 13.122], [8.192, 1.866, 5.973], [5.135, 2.037, 10.871], [2.261, 3.598, 6.045], [1.398, 7.324, 9.47], [8.988, 4.465, 5.818], [7.771, 7.027, 10.451], [7.15, 6.404, 13.331], [3.502, 2.26, 21.891], [2.508, -0.005, 14.322], [2.213, 4.014, 22.261], [2.716, 5.709, 18.28], [0.836, 4.012, 20.792], [-0.286, 9.263, 20.495], [7.494, 5.756, 20.301], [7.488, 9.258, 20.3], [0.713, 1.077, 18.423], [3.498, 9.26, 21.892], [5.931, 0.053, 18.642], [4.967, 5.762, 20.494], [4.653, 7.511, 22.312], [8.999, 5.056, 17.703], [2.24, 9.261, 20.309], [5.47, 3.828, 16.938], [0.483, 5.031, 14.509], [-0.182, 6.874, 13.828], [7.287, 3.026, 16.21], [7.458, 7.509, 22.253], [-0.348, 6.937, 16.06], [2.462, 2.287, 16.128], [0.836, 7.514, 20.793], [1.096, 4.0, 18.542], [2.208, 0.511, 22.263], [4.193, 9.248, 18.352], [2.293, 5.284, 16.389], [3.504, 5.76, 21.889], [8.775, 7.712, 18.151], [6.087, 4.012, 20.786], [3.242, 0.504, 18.005], [9.899, 7.513, 22.316], [4.654, 4.011, 22.314], [2.21, 7.514, 22.265], [4.83, 3.638, 14.533], [5.308, 0.14, 14.579], [8.747, 9.26, 21.884], [2.244, 5.764, 20.308], [-0.284, 2.263, 20.495], [4.963, 9.263, 20.496], [3.816, 3.923, 18.211], [8.749, 2.262, 21.885], [6.419, 1.777, 14.859], [3.68, 0.557, 15.853], [4.65, 0.512, 22.316], [0.251, 4.964, 16.588], [7.457, 0.514, 22.249], [9.897, 0.512, 22.313], [0.562, 9.941, 14.137], [0.81, 6.734, 18.361], [7.46, 4.014, 22.262], [6.069, 5.673, 16.663], [6.08, 0.513, 20.784], [7.491, 2.27, 20.301], [7.439, 9.376, 18.059], [-0.281, 5.764, 20.5], [9.901, 4.01, 22.315], [7.177, 9.32, 16.17], [0.834, 0.512, 20.791], [8.748, 5.76, 21.887], [4.063, 9.135, 16.404], [-0.048, 0.594, 12.611], [6.083, 7.512, 20.783], [6.201, 7.741, 18.659], [7.235, 9.317, 14.217], [3.549, 7.409, 18.533], [9.253, 8.7, 13.999], [2.242, 2.259, 20.309], [7.325, 6.018, 18.122], [4.964, 2.263, 20.496], [2.385, 2.367, 18.088], [0.268, 3.515, 12.226], [5.091, 1.867, 16.485], [2.47, 3.886, 14.526], [0.098, 0.414, 15.797], [3.822, 8.512, 14.153], [0.459, 9.095, 17.538], [8.687, 2.744, 18.064], [6.576, 7.405, 14.434], [5.904, 5.459, 12.859], [9.344, 3.165, 13.917]]}, "run_times": ["melt and quench of 2 cells with the learned potential PET-MAD, 64 runs (153 atoms): 2,078 to 5,791 s each on 4 vCPUs (AMD EPYC, Intel Xeon).", "r²SCAN relaxation, 127 runs (153 atoms): 92 to 796 s each on 16 vCPUs (AMD EPYC, Intel Xeon).", "HSE06 single point, 4 runs (153 atoms): 467 to 1,190 s each on 16 vCPUs (AMD EPYC, Intel Xeon)."]}